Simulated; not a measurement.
{"material": "amorphous Ta₆₂B₂₆N₆Nb₆", "nominal_atomic_percent": {"B": 26.0, "N": 6.0, "Nb": 6.0, "Ta": 62.0}, "how_its_cells_were_made": "The learned potential PET-MAD-S 1.6 cooled 6 melts of about 100 atoms (starting temperature 4500 K) at 120 K/ps, with its pressure corrected to DFT's, to 45% of their starting temperature, and then to 300 K in a few ps. VASP, in r²SCAN at one k-point, without spin, then relaxed each glass's atoms and volume at 0 K. Springs keep nitrogen atoms from pairing while a cell is hot, so a real melt might lose that nitrogen as gas. So fast a quench leaves more disorder than a real glass has, and the composition may really crystallise or unmix.", "cell": "Number 4 of 6. One cell's values scatter about the glass's.", "atoms_in_the_cell": {"B": 26, "N": 6, "Nb": 6, "Ta": 62}, "structure": {"method": "A learned potential's quench, relaxed in r²SCAN by VASP.", "cubic_cell_side_angstrom": 11.291, "positions_angstrom": {"B": [[8.19, 8.79, 10.37], [6.72, 0.81, 5.37], [3.41, 1.66, 4.85], [8.81, 4.11, 5.42], [2.58, 10.36, 1.36], [7.13, 1.4, 8.29], [6.39, 8.95, 2.97], [8.96, 3.49, 7.17], [3.88, 4.32, 11.24], [11.01, 8.35, 4.0], [5.51, 0.07, 11.08], [5.61, 0.24, 2.24], [9.68, 10.26, 1.89], [1.33, 5.45, 8.9], [6.55, 5.91, 9.0], [8.02, 7.8, 0.62], [3.22, 2.89, 3.51], [5.08, 6.85, 8.54], [3.28, 0.75, 8.81], [0.41, 2.15, 8.26], [8.97, 4.4, 3.63], [0.19, 9.48, 10.21], [3.27, 8.77, 4.9], [11.0, 9.18, 2.43], [7.06, 1.26, 2.04], [2.75, 10.81, 7.65]], "N": [[0.34, 2.02, 1.82], [2.91, 3.91, 7.28], [0.06, 8.8, 7.15], [1.35, 5.15, 1.76], [8.52, 9.69, 4.9], [3.98, 8.19, 11.06]], "Nb": [[1.26, 7.8, 5.57], [6.89, 5.04, 4.31], [0.43, 5.53, 11.08], [1.96, 5.09, 3.89], [4.81, 0.64, 6.88], [5.6, 2.04, 3.84]], "Ta": [[6.77, 10.06, 6.55], [9.49, 1.51, 8.68], [9.78, 9.56, 8.62], [1.1, 1.83, 3.94], [7.47, 3.54, 2.0], [5.2, 1.78, 9.45], [4.3, 8.73, 6.88], [8.84, 8.36, 2.98], [0.6, 11.22, 1.46], [8.46, 2.18, 4.2], [7.08, 10.65, 9.35], [5.04, 2.27, 0.92], [0.34, 6.91, 2.33], [5.81, 5.94, 6.63], [2.37, 1.88, 7.0], [10.56, 4.2, 8.75], [2.95, 6.2, 7.2], [8.68, 6.4, 10.01], [1.95, 8.69, 0.04], [5.96, 7.7, 10.66], [9.65, 8.5, 6.0], [10.84, 3.91, 2.39], [0.27, 10.96, 6.83], [4.62, 9.4, 1.42], [2.21, 3.3, 1.33], [8.97, 5.95, 1.71], [1.71, 8.81, 8.41], [2.04, 9.03, 3.07], [4.66, 4.32, 8.44], [10.2, 8.34, 0.35], [8.59, 5.77, 7.0], [0.96, 4.57, 6.61], [4.21, 6.87, 4.23], [2.27, 3.27, 9.54], [7.56, 3.79, 8.93], [4.66, 4.5, 2.52], [6.33, 6.89, 2.03], [3.06, 0.67, 11.15], [7.37, 10.08, 0.93], [7.57, 10.9, 3.6], [4.05, 3.9, 5.49], [6.8, 2.98, 6.42], [9.24, 3.9, 11.16], [10.93, 6.88, 8.1], [3.25, 6.46, 1.37], [4.91, 10.35, 4.33], [3.23, 6.43, 9.95], [1.1, 0.12, 9.39], [9.7, 11.0, 10.84], [3.32, 0.64, 2.7], [7.51, 1.65, 10.98], [10.61, 10.69, 4.14], [10.61, 2.48, 6.05], [2.41, 10.83, 5.31], [0.11, 2.23, 10.92], [7.29, 8.02, 8.17], [6.91, 7.85, 5.0], [10.23, 6.03, 4.62], [6.15, 4.8, 11.17], [9.47, 1.3, 1.82], [8.84, 0.32, 6.31], [4.21, 9.97, 9.48]]}}, "density": {"method": "The volume that VASP's r²SCAN gave after the learned potential's quench.", "known_error": "Against 31 measured amorphous metals it was 3% high on average, and its root-mean-square error in a change was 9%.", "g_per_cm3": 14.0}, "resistivity": {"method": "Calculated by the Kubo–Greenwood formula, in r²SCAN without spin, by our plane-wave PAW DFT code, at 500 eV on a shifted 3×3×3 mesh. The formula's delta function is broadened to a half-width of 0.1 eV at 1/e of its height. The conductivity is averaged over the axes. The structure is VASP's relaxed one, with no thermal motion, so the temperature enters only by the Fermi function. Spin–orbit coupling, localisation beyond the cell, and a real sample's impurities, voids and surfaces are left out.", "known_error": "It narrowly missed our bar on 93 measured amorphous metals with under 40% of Mn, Fe and Co. It was about 10% low on average, and the root-mean-square error of the logarithm was 26% (32% among films), against 53% for one constant. By a split made afterwards, the 71 that are based on transition metals give 21% against 28%, with 83% of clearly different pairs in the right order, where our bar is 85%. All ten that measure over 300 µΩ cm came out at 0.4 to 0.7 of that. Only one of the 93 held nitrogen, and none was a boride or phosphide of an early transition metal.", "cautions": ["Some of these results are doubtful; see the notes after them."], "at_300_k_microohm_cm": 196.0, "at_other_broadenings_microohm_cm": {"0.05 eV": 224.0, "0.2 eV": 190.0, "0.4 eV": 182.0}, "notes_on_the_results": {"cautions": ["In this cell, the program found no broadening at which the conductivity is level at 300 K.", "Among the checked alloys that were calculated at 100 to 200 µΩ cm, one constant did as well as this method (22%), so a small difference from another such alloy may not be real."]}}, "density_of_states": {"method": "Our sums over the same levels, in r²SCAN without spin, by our plane-wave PAW DFT code, each broadened by exp(−x²/s²) with s = 0.15 eV, and counting both spins.", "known_error": "It wasn't checked against measurements. A measured Sommerfeld coefficient is larger than the bare one, by the electrons' coupling to vibrations and spins.", "at_the_fermi_level_per_ev_and_atom": 0.49}, "run_times": ["r²SCAN ground state and Kubo–Greenwood sums in our DFT code (100 atoms): 214 s on 16 vCPUs (AMD EPYC)."]}